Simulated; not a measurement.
{"formula": "KFe2I8", "space_group": "C2/m", "property": "refractive index and optical absorption", "method": {"name": "r²SCAN+U+rVV10 by independent particles, moved to HSE06's gap, without excitons, local fields, phonons or spin–orbit coupling", "program": "dft", "known_error": "We have no test on magnets, and in our tests on 54 other crystals with direct gaps over 1.2 eV, it missed the refractive index measured below the gap by 3% on average."}, "notes": ["In a magnet one shift for all transitions is crude, and those within an ion's own shell, which colour many such crystals, are missing. Local fields would lower the index and the absorption most for light polarised perpendicular to its layers. In our tests on four layered semiconductors, that index less the one within the layers was 0.2 to 0.6 too high, so a large birefringence may be half the real one, and a small one many times too small or of the wrong sign. If p, d or f levels of I form a band edge, spin–orbit coupling mixes them, which can brighten a weak or forbidden transition, though not one that parity forbids, and can shrink the spread between polarisations.", "Spin–orbit coupling, which is left out, narrows the band gap by an estimated 0.17 eV, and may move the onsets by as much.", "The onsets share the error of HSE06's gap. In our tests on 44 magnetic insulators of 3d metals, HSE06 missed the measured gap, mostly an edge of absorption, by 0.7 eV on average, and was usually too wide.", "The remaining notes are on the crystal's structure and ground state.", "In our tests on five chlorides and bromides, the gap in r²SCAN with a U was up to 1.5 eV too narrow.", "With spin–orbit coupling a gap in r²SCAN+U+rVV10 is usually too narrow, so it needn't be nearer the real one than the gap without.", "r²SCAN+U+rVV10 can choose the wrong magnetic order, or give one to a crystal that really has none."], "caution": "The crystal's structure or ground state is in some doubt; see the notes after the results.", "values": {"refractive_index_at_long_wavelengths": 2.32, "electronic_permittivity": 5.46, "refractive_index_at_589_nm": 2.63, "refractive_index_at_589_nm_by_polarisation": {"nearly perpendicular to the bc plane": 2.21, "along b": 2.47, "at 4° from c": 3.09}, "birefringence_at_long_wavelengths": 0.643, "birefringence_at_589_nm": 0.876, "abbe_number": null, "onset_of_direct_absorption_at_1_per_μm_eV": 1.31, "onset_above_band_gap_eV": 0.04, "onset_of_direct_absorption_at_10_per_μm_eV": 1.78, "direct_absorption_at_589_nm_per_μm": 18, "efficiency_of_an_ideal_solar_cell_0.5_μm_thick_by_direct_absorption_percent": 30.9}, "structure": {"cell": {"a": 12.85, "b": 11.852, "c": 6.71, "beta": 100.15}, "sites": [["K", "2a", 0, 0, 0], ["Fe", "4i", 0.2312, 0, 0.6409], ["I", "4i", 0.2562, 0, 0.2742], ["I", "4i", 0.4342, 0, 0.7793], ["I", "8j", 0.1409, 0.179, 0.7291]], "relaxed_in": "r²SCAN+U+rVV10 (U = 2.5 eV on Fe)", "starting_structure": "a calculated one from the Alexandria database"}, "ground_state": {"method": "r²SCAN+U+rVV10", "program": "dft", "energy_above_hull_meV_per_atom": 142, "magnetic_order": "antiferromagnetic"}, "notes_on_the_results": {"notes": ["Every transition is moved up by 0.50 eV, which makes the least direct gap 1.30 eV, as in HSE06. The band gap in HSE06 is 1.27 eV, and without phonons nothing is absorbed between the two.", "The transition across r²SCAN+U+rVV10's least direct gap is forbidden or nearly so: its Kane energy 2|p|²/m is under 0.01 eV. The first transition at that point whose mean Kane energy is 1 eV or more lies 0.85 eV higher.", "Some polarisation reaches 1 per μm at 1.30 eV, and at 1.77 eV all of them do, a spread of 0.47 eV. The first polarisation lies at 41° from a and the last along b, 90° apart. In between, the strongest absorption falls back to 1.7 per μm, at 1.50 eV.", "Up to 8 eV, the mean ε₂, smoothed by 0.1 eV, has peaks of 5.7 at 1.9 eV, 1.7 at 4.2 eV, 1.2 at 5.1 eV and 0.78 at 5.6 eV.", "Light of 589 nm lies above the direct gap, so the index there is the real part of a complex one, which we haven't tested and which can change fast with the wavelength. The mean index doesn't rise from 656 nm to 486, where it is 2.55 and 1.99, so it has no Abbe number.", "The mean indices, the absorption, its onsets and the efficiency are from n and k averaged over the three principal polarisations, whose permittivities are the eigenvalues of the complex tensor. The electronic permittivity is the mean of those eigenvalues in the static limit, and so needn't be the mean index squared. At 589 nm the three polarisations have indices of 2.20, 2.47 and 3.21, and coefficients 4πk/λ of 5.4, 4.3 and 43 per μm. The principal polarisations aren't all linear here, so their indices differ from those of linear ones, which give the birefringence. The onsets that are given for single polarisations are for linear ones, which needn't be these. Where the polarisations differ much, a real film or powder can be far from their mean, depending on its grains' size and orientation.", "Sunlight (AM1.5G) offers 36.8 mA/cm² above the band gap of 1.27 eV, of which a film 500 nm thick on a mirror, with no reflection at its front, absorbs 34.5. With only the radiative loss of a perfect absorber with that gap, a film's efficiency would be 30.9%.", "The remaining notes are on the crystal's structure and ground state.", "The ground state's band edges weren't searched for again with spin–orbit coupling, so its gap with that may be too wide."]}, "run_times": {"this_property": ["HSE06 single point with band energies (22 atoms, 9 k-points, bands at 6 k-points, spin-polarised): 2.0 min on 32 vCPUs (Intel Xeon).", "PBEsol+U single point (22 atoms, 4 k-points, spin-polarised): 15 s on 4 vCPUs (AMD EPYC).", "HSE06 single point (22 atoms, 9 k-points, spin-polarised): 60 s on 32 vCPUs (Intel Xeon).", "r²SCAN+U+rVV10 single point with independent-particle optics (22 atoms, 48 k-points, 361 bands, k·p interpolation between the k-points, spin-polarised): 4.8 min on 16 vCPUs (AMD EPYC).", "r²SCAN+U+rVV10 single point with independent-particle optics (22 atoms, 48 k-points, 1 k-point for the optics, 61 empty bands, spin-polarised): 2.5 min on 16 vCPUs (AMD EPYC).", "Together these used 3.5 vCPU-hours."]}}